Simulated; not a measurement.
{"formula": "TlS2IO8", "space_group": "C2/m", "property": "orbital make-up of the electronic states", "method": {"name": "r²SCAN, with Löwdin's projections of the states", "program": "our DFT code", "known_error": "In our tests on 61 crystals, our DFT code and VASP agreed within 0.05 eV on a centre and 1 point on a share nine times in ten, but another choice of orbitals often changes a share by 10 to 60% of itself, and typically moves a centre by 0.1 eV, or by 0.3 for an early metal's d and 0.7 for a metal's p."}, "notes": ["Our DFT code projects the states on free atoms' orbitals, made orthogonal by Löwdin's method, and our own script averages over energy, so counts and shares are approximate.", "A shell's centre is the mean energy of the middle 80% of its filled states, over all its element's atoms, and its marks are the means around their 10% and 90% points. Its count includes its share of the bonds, so a formally empty shell has one too.", "What a shell has below the lowest energy that is counted, as in the 2s bands of N, O and F, is left out, so its count can be short.", "Energies are from the valence-band top, and states are counted down to −12 eV, or −17 for Tl 6s. A shell may have gaps between its marks, so its centre is a mean and needn't be a level. Weight in a distant band can pull a mark far out, and the centre too.", "The shares of the highest filled and the lowest empty state are means over any states that are degenerate with them. Those within 0.3 eV can differ, since a flatter band nearby can outweigh that state.", "The rest of the states lies in shells that aren't named, such as most elements' outer s, or in no orbital, as between the atoms.", "These states are calculated without spin–orbit coupling, which would split I 5p and Tl 6p.", "The remaining notes are on the crystal's structure and ground state.", "The gap in r²SCAN is typically 20 to 30% too narrow, by our tests."], "values": {"filled_shells": {"Tl 6s": {"electrons_per_atom": 2.0, "centre_eV": -1.68, "lower_mark_eV": -4.1, "upper_mark_eV": -0.4}, "Tl 6p": {"electrons_per_atom": 0.4, "centre_eV": -3.73, "lower_mark_eV": -7.5, "upper_mark_eV": -1.7}, "S 3p": {"electrons_per_atom": 1.2, "centre_eV": -6.16, "lower_mark_eV": -8.0, "upper_mark_eV": -3.4}, "I 5p": {"electrons_per_atom": 3.3, "centre_eV": -3.12, "lower_mark_eV": -8.9, "upper_mark_eV": -0.1}, "O 2p": {"electrons_per_atom": 4.8, "centre_eV": -3.08, "lower_mark_eV": -7.1, "upper_mark_eV": -0.7}}, "shares_within_0.3_eV_of_the_valence_band_top_percent": {"O 2p": 54, "I 5p": 38, "Tl 6s": 5, "the rest": 2}, "shares_within_0.3_eV_of_the_conduction_band_bottom_percent": {"I 5p": 57, "O 2p": 26, "S 3p": 3, "Tl 6p": 1, "the rest": 13}, "shares_of_the_highest_filled_state_percent": {"O 2p": 52, "I 5p": 39, "Tl 6s": 7, "the rest": 2}, "shares_of_the_lowest_empty_state_percent": {"I 5p": 56, "O 2p": 16, "S 3p": 5, "Tl 6p": 2, "the rest": 20}}, "structure": {"cell": {"a": 10.813, "b": 5.219, "c": 8.814, "beta": 121.21}, "sites": [["Tl", "2a", 0, 0, 0], ["S", "4i", 0.4065, 0, 0.234], ["I", "2c", 0, 0, 0.5], ["O", "4i", 0.2953, 0, 0.2776], ["O", "4i", 0.3635, 0, 0.0494], ["O", "8j", 0.009, 0.2696, 0.3222]], "relaxed_in": "r²SCAN", "starting_structure": "a calculated one from the Alexandria database"}, "ground_state": {"method": "r²SCAN", "program": "our DFT code", "energy_above_hull_meV_per_atom": 15, "magnetic_order": "none"}, "run_times": {"this_property": ["Our DFT code, r²SCAN single point with density of states (12 atoms, 6×6×6 k-mesh, 12×12×12 k-mesh for the density of states): 39 s on 16 vCPUs (Intel Xeon)."]}}